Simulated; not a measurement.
{"formula": "Cu3AsS", "space_group": "P2_1/m", "property": "optical response and colour of a metal", "method": {"name": "r²SCAN", "program": "dft", "known_error": "In our tests on 21 metals, its reflectance near 633 nm missed the measured one by 4 percentage points in the median, but by 19 to 28 in copper, TiN and AuAl₂, and in an earlier test by 38 in VN."}, "notes": ["The spectrum is that of independent particles, without local fields or spin–orbit coupling. The free electrons' damping isn't calculated, but taken as 0.1 eV. The transitions between bands are smeared by 0.1 eV, and their lifetimes, which would smooth peaks and dips, are left out.", "A reflectance is a flat surface's at normal incidence, and the colour is that of its mirror reflection in daylight. They and ε are means over polarisations. The film is free-standing and has that mean ε, and the sunlight is AM1.5G. The sphere is far smaller than the wavelength, and a value for a range is a mean over photon energy. The dip is the lowest clear local minimum from 390 to 750 nm, and its place is only rough.", "r²SCAN puts the filled d bands of Cu too high, so any transitions from them begin too low, in a true metal by some tenths of an eV.", "The lowest plasmon is taken as the first energy at which ε₁ rises through zero with an ε₂ under 2, or under 5 if that zero is sharp. The strongest peak of energy loss can lie far higher."], "structure": {"cell": {"a": 5.595, "b": 3.917, "c": 7.618, "beta": 92.28}, "sites": [["Cu", "2e", 0.0005, 0.25, 0.365], ["Cu", "2e", 0.4976, 0.25, 0.3702], ["Cu", "2e", 0.9706, 0.25, 0.8751], ["As", "2e", 0.2556, 0.25, 0.6328], ["S", "2e", 0.2415, 0.25, 0.1278]], "relaxed_in": "r²SCAN", "starting_structure": "a calculated one from the Alexandria database"}, "values": {"unscreened_plasma_energy_of_free_electrons_eV": 4.04, "least_unscreened_plasma_energy_over_polarisations_eV": 2.6, "polarisation_of_plasmon_and_onset": "in the direction in which the crystal conducts best", "lowest_plasmon_eV": 2.39, "interband_onset_eV": null, "width_of_clear_window_above_plasmon_eV": 0.0, "reflectance_percent": {"450 nm": 14, "550 nm": 49, "633 nm": 64, "650 nm": 66}, "permittivity_at_633_nm": {"ε1": -5.0, "ε2": 4.4}, "dip_in_reflectance": {"wavelength_nm": 480, "reflectance_percent": 11}, "interband_ε2": {"0.5 eV": 57, "0.75 eV": 41, "1 eV": 24, "1.25 eV": 13, "1.5 eV": 9.0, "2 eV": 4.0, "3 eV": 3.3, "5 eV": 10}, "plasmonic_quality_−ε1/ε2_at_633_nm": 1.1, "colour_CIELAB": {"L*": 73, "a*": 14, "b*": 49, "C*": 51}, "sunlight_absorbed_by_an_opaque_piece_percent": 42, "daylight_through_a_10_nm_film_percent": 73, "width_of_hyperbolic_range_eV": 0.0, "absorption_of_a_small_sphere_in_water_um2_per_um3": {"400 to 700 nm": 34, "700 to 1350 nm": 7.5}, "mean_interband_ε2_from_800_to_2500_nm": 27}, "ground_state": {"method": "r²SCAN", "program": "dft", "energy_above_hull_meV_per_atom": 56, "magnetic_order": "none"}, "notes_on_the_results": {"notes": ["The free electrons' plasma energy is 4.04 eV (5.6 along b, 3.3 along c and 2.6 along a). The plasmon is given for light polarised in the direction in which the crystal conducts best. With the transitions between bands, the lowest plasmon lies at 2.39 eV, where that polarisation's ε₁ rises through zero and ε₂, with the free electrons' part, is 1.4.", "Up to 8 eV, the mean ε₂ of the transitions between bands has a local peak of 11 at 5.0 eV. For light polarised in the direction in which the crystal conducts best, the ε₂ of the transitions between bands is already over 1 at 0.3 eV, the lowest energy that is looked at, so no onset is given. It is over 1 at the plasmon, so no clear window, in which it would stay under 1, opens there.", "At 633 nm, by axis, ε is −6.6 + 2.4i along b, −5.1 + 5.5i at 5° from a and −3.3 + 5.5i nearly perpendicular to the ab plane. Depending on the polarisation, the reflectance runs from 53 to 80%, a contrast of 27 points.", "Between 0.5 and 5 eV, a small sphere of it in water absorbs with its most prominent peak at 2.15 eV, where its cross-section for each volume is 96 μm² per μm³ and ε is −3.5 + 1.4i for the polarisation that absorbs most. The sphere's plasmon needs ε₁ near −3.5 and a small ε₂.", "From 4.99 eV to 6.18 eV, ε₁ is negative for one polarisation and positive for another, and that is the widest of several such stretches. But to count as hyperbolic it has to be larger in size than ε₂ in both, and no such range is 0.05 eV wide. Within that stretch it comes nearest at 5.16 eV, where ε is −1.1 + 8.1i at 23° from a and 3.3 + 11i at 25° from c."]}, "run_times": {"this_property": ["r²SCAN single point with independent-particle optics (10 atoms, 378 k-points, 189-point k-mesh for the optics, 130 bands, k·p interpolation between the k-points): 26 s on 16 vCPUs (AMD EPYC)."]}}